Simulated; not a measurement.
{"formula": "Cu2PdF8", "space_group": "C2/m", "property": "refractive index and optical absorption", "method": {"name": "r²SCAN+rVV10 by independent particles, moved to HSE06's gap, without excitons, local fields, phonons or spin–orbit coupling", "program": "dft", "known_error": "We have no test on magnets, and in our tests on 54 other crystals with direct gaps over 1.2 eV, it missed the refractive index measured below the gap by 3% on average."}, "notes": ["The onsets share the error of HSE06's gap. In our tests on 44 magnetic insulators of 3d metals, HSE06 missed the measured gap, mostly an edge of absorption, by 0.7 eV on average, and was usually too wide.", "The remaining notes are on the crystal's structure and ground state.", "Without a U, the gap in r²SCAN+rVV10 of a compound with moments on an open d shell can be several times too narrow.", "r²SCAN+rVV10 can choose the wrong magnetic order, or give one to a crystal that really has none."], "caution": "Some of these results are doubtful; see the notes after them.", "structure": {"cell": {"a": 7.89, "b": 7.025, "c": 4.837, "beta": 102.39}, "sites": [["Cu", "4i", 0.3223, 0, 0.5266], ["Pd", "2a", 0, 0, 0], ["F", "4i", 0.1909, 0, 0.8089], ["F", "4i", 0.4485, 0, 0.2451], ["F", "8j", 0.1302, 0.1748, 0.2747]], "relaxed_in": "r²SCAN+rVV10", "starting_structure": "a calculated one from the Alexandria database"}, "values": {"refractive_index_at_long_wavelengths": 2.01, "electronic_permittivity": 4.03, "refractive_index_at_589_nm": 2.18, "refractive_index_at_589_nm_by_polarisation": {"along b": 2.03, "at 49° from c": 2.19, "at 36° from a": 2.3}, "birefringence_at_long_wavelengths": 0.218, "birefringence_at_589_nm": 0.262, "abbe_number": 6.3, "onset_of_direct_absorption_at_1_per_μm_eV": 2.99, "onset_above_band_gap_eV": 0.03, "onset_of_direct_absorption_at_10_per_μm_eV": 3.04, "direct_absorption_at_589_nm_per_μm": 0, "efficiency_of_an_ideal_solar_cell_0.5_μm_thick_by_direct_absorption_percent": 4.6}, "ground_state": {"method": "r²SCAN+rVV10", "program": "dft", "energy_above_hull_meV_per_atom": 87, "magnetic_order": "antiferromagnetic"}, "notes_on_the_results": {"notes": ["Every transition is moved up by 1.85 eV, which makes the least direct gap 2.99 eV, as in HSE06. The band gap in HSE06 is 2.96 eV, and without phonons nothing is absorbed between the two.", "The transition across r²SCAN+rVV10's least direct gap is weak: its Kane energy 2|p|²/m is 0.09 eV, as a mean over polarisations. That is summed over the 2 transitions within about 0.03 eV of the lowest. No transition at that point up to 3.0 eV higher has a mean Kane energy of 1 eV. But absorption is strong just above that gap, so the transition across the least direct gap doesn't describe the edge.", "The polarisations' onsets lie close together: their spread, from where one reaches 1 per μm to where all do, is 0.02 eV.", "Up to 10 eV, the mean ε₂, smoothed by 0.1 eV, has peaks of 8.7 at 3.7 eV and 3.8 at 7.2 eV.", "Sunlight (AM1.5G) offers 2.1 mA/cm² above the band gap of 2.96 eV, of which a film 500 nm thick on a mirror, with no reflection at its front, absorbs 1.9. With only the radiative loss of a perfect absorber with that gap, a film's efficiency would be 4.6%. That is as uncertain as the absorption near the edge.", "The shift exceeds the gap that it corrects, so the strength of the absorption near the edge is uncertain. Where that absorption is strong, the index is uncertain too, even at long wavelengths. In a magnet one shift for all transitions is crude, and those within an ion's own shell, which colour many such crystals, are missing. Local fields would lower the index and the absorption most for light polarised perpendicular to its layers. In our tests on four layered semiconductors, that index less the one within the layers was 0.2 to 0.6 too high, so a large birefringence may be half the real one, and a small one many times too small or of the wrong sign.", "The remaining notes are on the crystal's structure and ground state.", "Another structure of this formula, one built by analogy with a form of PdAu₂F₈, in space group P2_1/c, lies 56 meV per atom below the crystal."]}, "run_times": {"this_property": ["HSE06 single point with band energies (22 atoms, 30 k-points, bands at 5 k-points, spin-polarised): 72 s on 16 vCPUs (AMD EPYC).", "r²SCAN+rVV10 single point with independent-particle optics (22 atoms, 162 k-points, 182 bands, k·p interpolation between the k-points, spin-polarised): 76 s on 16 vCPUs (AMD EPYC).", "r²SCAN+rVV10 single point with independent-particle optics (22 atoms, 162 k-points, 1 k-point for the optics, 38 empty bands, spin-polarised): 40 s on 16 vCPUs (AMD EPYC).", "Together these used 50 vCPU-minutes."]}}